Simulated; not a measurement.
{"formula": "Sr2AgAuSb2", "space_group": "P-6m2", "property": "band gap", "method": {"name": "HSE06, without phonons or spin–orbit coupling, but for the values that name the coupling", "program": "dft", "known_error": "In our tests HSE06 closed several narrow gaps, of up to 0.3 eV, and an optical one of 0.75 eV. A zero can also be false where the real crystal has a lower symmetry."}, "values": {"band_gap_eV": 0.0, "band_gap_with_spin_orbit_eV": 0.0}, "structure": {"cell": {"a": 4.728, "c": 8.628}, "sites": [["Sr", "2g", 0, 0, 0.251], ["Ag", "1c", "1/3", "2/3", 0], ["Au", "1f", "2/3", "1/3", 0.5], ["Sb", "1d", "1/3", "2/3", 0.5], ["Sb", "1e", "2/3", "1/3", 0]], "relaxed_in": "r²SCAN+rVV10", "starting_structure": "a calculated one from the Open Quantum Materials Database"}, "ground_state": {"method": "r²SCAN+rVV10", "program": "dft", "energy_above_hull_meV_per_atom": 1, "band_gap_eV": 0.0, "band_gap_with_spin_orbit_eV": 0.0, "magnetic_order": "none"}, "notes_on_the_results": {"notes": ["The valence and conduction bands overlap, by at least 0.13 eV.", "When HSE06 is made self-consistent with spin–orbit coupling, any gap is still under 0.05 eV."]}, "run_times": {"this_property": ["HSE06 single point with band energies (6 atoms, 144 k-points, bands at 3 k-points): 31 s on 16 vCPUs (AMD EPYC).", "HSE06+SOC single point (6 atoms, 144 k-points): 2.7 min on 16 vCPUs (AMD EPYC).", "Together these used 51 vCPU-minutes."]}}